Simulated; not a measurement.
{"formula": "Zn2P2S6", "space_group": "C2/m", "property": "the band gap in LAK, TASK, mTASK or HLE17, semilocal stand-ins for a hybrid", "method": {"name": "a meta-GGA made for gaps, starting from the crystal as relaxed in r²SCAN+rVV10", "program": "VASP 6.6.1", "settings": {"functional": "LAK"}, "run_in": "LAK", "in_general": "Each meta-GGA is self-consistent on the ground state's structure and magnetic order, without spin–orbit coupling. Against measured gaps, our mean signed errors for s–p semiconductors and for insulators over 4.5 eV were: TASK +0.1 and −0.5 eV, mTASK +0.4 and +0.5, LAK −0.2 and −2.4, HLE17 −0.3 and −1.7, and r²SCAN −0.6 and −2.5. All were low for oxides with empty d shells, and TASK averaged −0.7 in oxides and fluorides. VASP gives the levels, and our own scripts find the band edges. Any check in GPAW calls Libxc through a wrapper of our own for LAK and HLE17, and makes some of its PAW files afresh."}, "values": {"band_gap_in_LAK_in_eV": 2.91, "excess_of_the_least_direct_gap_over_the_band_gap_in_LAK_in_eV": 0.21}, "structure": {"cell": {"a": 5.946, "b": 10.297, "c": 6.758, "beta": 106.93}, "sites": [["Zn", "4g", 0, 0.1674, 0], ["P", "4i", 0.4434, 0, 0.8303], ["S", "4i", 0.2505, 0, 0.2462], ["S", "8j", 0.2474, 0.3345, 0.2474]], "relaxed_in": "r²SCAN+rVV10", "starting_structure": "a calculated one from the Materials Project"}, "notes_on_the_results": {"notes": ["Band gap in LAK, by VASP, on the structure that r²SCAN+rVV10 gave: 2.91 eV, indirect, from a point near k = (0.33, 0.98, −0.41) to Γ. The least direct gap is 3.12 eV, at a point near k = (0.27, 1, −0.32). Here k is in the reciprocal axes of the conventional cell.", "Band gap in r²SCAN+rVV10 itself, by our DFT code in the ground state: 2.51 eV, indirect, from a point near k = (0.33, 1, −0.4) to Γ."]}, "run_times": {"this_calculation": ["VASP, LAK ground state and band-edge search (10 atoms, 48 k-points): 3.6 min on 16 vCPUs (Intel Xeon)."]}}